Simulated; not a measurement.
{"formula": "Na3Pm2(BO3)3", "space_group": "Amm2", "property": "relaxed structure and formation energy", "method": {"name": "r²SCAN", "program": "our DFT code", "known_error": "On compounds of trivalent lanthanides with 4f in the core in our tests, it missed measured volumes by 1.5% and five formation enthalpies by 0.1 eV per atom on average. Its competing phases and elements may have used any of our builds. Put on one zero, their energies agreed within 0.13 meV per atom in nine of ten, but about one magnetic run in fifty ended in another state."}, "notes": ["A learned potential took the relaxation's first steps, and DFT finished it. No distortion of lower symmetry was looked for, except any that an order of spins or orbitals brings, so the crystal may be unstable against one.", "The hull is built from a list of measured and predicted phases of these elements, in the same method. Most of those were relaxed by a learned potential and then loosely by DFT, which in a few left the potential's cell as it was.", "The density takes Pm's mass number as 145.", "A label such as Na1 counts that element's sites, in the structure's order.", "Our list of phases has no other structure of this formula, so none was compared.", "Pm is calculated as trivalent, with its 4f electrons held in the core, so their moment and levels are left out. Its PAW file is pslibrary's, regenerated with an added f projector that was set by agreement with VASP.", "Holding 4f in the core leaves false steps in formation energy from one lanthanide to the next. In our tests against measurement, and relative to La₂O₃, the sesquioxides in plain r²SCAN are bound too weakly by 0.4 eV for each Pr, 0.25 for Nd and 0.1 for Sm, and too strongly by up to 0.1 for Tb to Er and 0.2 for Tm. Gd's and Lu's, with 4f in the valence, are 0.15 and 0.2 too weak on that scale. The steps are smaller in alloys. The energy above the hull mostly cancels these steps. A frozen 4f shell overstates the lanthanides' contraction. In our r²SCAN tests against measured cells, insulators' volumes were typically 2% too large with Pr or Nd and 1 to 2% too small with Dy to Tm, against 0.5% too large with Y, La or Lu.", "Promethium has no stable isotope, so this crystal is radioactive.", "The gap in r²SCAN is usually too narrow, but the 4f levels that are left out, above all Pr's and Tb's, can really lie inside a wide gap, and make the real one narrower still."], "structure": {"cell": {"a": 5.088, "b": 11.164, "c": 7.027}, "sites": [["Na", "2a", 0, 0, 0], ["Na", "2a", 0, 0, 0.4306], ["Na", "2b", 0.5, 0, 0.6807], ["Pm", "4e", 0.5, 0.2112, 0.3116], ["B", "2b", 0.5, 0, 0.089], ["B", "4d", 0, 0.2187, 0.6357], ["O", "2b", 0.5, 0, 0.2867], ["O", "4d", 0, 0.169, 0.2163], ["O", "4e", 0.5, 0.1066, 0.994], ["O", "8f", 0.2356, 0.1613, 0.6024]], "relaxed_in": "r²SCAN", "before_relaxation": {"source": "a guess, made by putting other elements into another crystal's structure, and relaxing or resizing it with learned potentials", "space_group": "Amm2", "cell": {"a": 5.09, "b": 11.103, "c": 7.036}, "sites": [["Na", "2a", 0, 0, 0], ["Na", "2a", 0, 0, 0.4318], ["Na", "2b", 0.5, 0, 0.6828], ["Pm", "4e", 0.5, 0.2113, 0.3135], ["B", "2b", 0.5, 0, 0.09], ["B", "4d", 0, 0.2194, 0.6378], ["O", "2b", 0.5, 0, 0.2872], ["O", "4d", 0, 0.1684, 0.2197], ["O", "4e", 0.5, 0.107, 0.9954], ["O", "8f", 0.2359, 0.1621, 0.6039]]}}, "values": {"formation_energy_eV_per_atom": -2.862, "energy_above_hull_meV_per_atom": 0, "band_gap_eV": 4.49, "gap_is_direct": true, "least_direct_gap_eV": 4.49, "density_g_per_cm3": 4.45, "volume_Å3_per_atom": 11.74, "magnetic_order_without_4f_moments": "none", "dimensions_of_bonding": 3, "is_polar": true, "nearest_neighbours_Å": {"B–O": 1.36, "Na–O": 2.31, "Pm–O": 2.36}, "neighbours": {"Na1": "6 O (2 at 2.42 and 4 at 2.81 Å, the nearest two 102° apart) [2 more O at 3.25 Å]", "Na2": "8 O (2 at 2.41, 4 at 2.48 and 2 at 2.74 Å)", "Na3": "7 O (4 at 2.31, 2 at 2.50 and 1 at 2.77 Å)", "Pm": "9 O at 2.36 to 2.67 Å", "B1 and B2": "3 O at 1.36 to 1.39 Å", "O1": "1 B at 1.39 Å, 2 Pm at 2.36 Å and 3 Na (2 at 2.74 and 1 at 2.77 Å)", "O2 and O4": "1 B at 1.38 Å, 2 Na at 2.31 to 2.48 Å and 2 Pm at 2.45 to 2.67 Å", "O3": "1 B at 1.36 Å, 2 Pm at 2.40 and 2.52 Å and 3 Na (1 at 2.50 and 2 at 2.81 Å)"}, "shortest_distances_of_other_pairs_Å": {"Na–B": 2.62, "Pm–B": 2.83, "Na–Na": 3.03, "Na–Pm": 3.35, "Pm–Pm": 3.62}, "lowest_mixture_of_other_formulas": [{"formula": "PmBO3", "space_group": "C2/c", "share_of_atoms": 0.588, "formation_energy_eV_per_atom": -3.314, "structure_is_by_analogy": true}, {"formula": "Na3BO3", "space_group": "P2_1/c", "share_of_atoms": 0.412, "formation_energy_eV_per_atom": -2.142, "structure_is_from": "the Materials Project"}], "energy_above_that_mixture_meV_per_atom": -31}, "notes_on_the_results": {"notes": ["Through its 6 O, Na1 shares edges with 5 Na, 4 Pm and 2 B, and corners with 4 Pm and 2 B. Through its 8 O, Na2 shares faces with 2 Na and 4 Pm, edges with 1 Na and 2 B, and corners with 2 Na, 4 Pm and 4 B. Through its 7 O, Na3 shares faces with 2 Na and 4 Pm, edges with 2 Na and 1 B, and corners with 2 Pm and 5 B. Through its 9 O, Pm shares faces with 4 Na and 2 Pm, edges with 2 Na and 3 B, and corners with 5 Na, 3 Pm and 3 B. Through its 3 O, B1 shares edges with 3 Na and 2 Pm, and corners with 3 Na and 2 Pm. Through its 3 O, B2 shares edges with 1 Na and 2 Pm, and corners with 4 Na and 2 Pm.", "The formation energy is relative to bcc Na, double hcp Pm, α-rhombohedral B and O₂ molecules.", "The relaxed crystal is itself among the listed phases, one built by analogy with a form of Na₃La₂B₃O₉.", "No moments survive from a start with parallel spins.", "The band gap is direct, at Γ."]}, "run_times": {"relaxation_and_ground_state": ["The learned potential PET-OMat, first guess at the structure, which DFT may not use (17 atoms): 7 s on 4 vCPUs (Intel Xeon).", "Our DFT code, r²SCAN single point, 2 runs (17 atoms): 22 s (48 k-points, spin-polarised) and 30 s (192 k-points) on 4 vCPUs (Intel Xeon).", "Our DFT code, r²SCAN relaxation (17 atoms, 48 k-points, 6 steps): 20 s on 4 vCPUs (Intel Xeon).", "Our DFT code, r²SCAN single point with band energies, 2 runs (17 atoms, 48 k-points): 14 s (bands at 4 k-points) and 30 s (bands at 58 k-points) on 4 vCPUs (Intel Xeon).", "Together these used 8.2 vCPU-minutes."]}}